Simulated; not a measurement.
{"formula": "CaZn2N2", "space_group": "P-3m1", "property": "the band gap in LAK, TASK, mTASK or HLE17, semilocal stand-ins for a hybrid", "method": {"name": "a meta-GGA made for gaps, starting from the crystal as relaxed in r²SCAN", "program": "VASP 6.6.1", "settings": {"functional": "LAK"}, "run_in": "LAK", "in_general": "Each meta-GGA is self-consistent on the ground state's structure and magnetic order, without spin–orbit coupling. Against measured gaps, our mean signed errors for s–p semiconductors and for insulators over 4.5 eV were: TASK +0.1 and −0.5 eV, mTASK +0.4 and +0.5, LAK −0.2 and −2.4, HLE17 −0.3 and −1.7, and r²SCAN −0.6 and −2.5. All were low for oxides with empty d shells, and TASK averaged −0.7 in oxides and fluorides. VASP gives the levels, and our own scripts find the band edges. Any check in GPAW calls Libxc through a wrapper of our own for LAK and HLE17, and makes some of its PAW files afresh."}, "structure": {"cell": {"a": 3.44, "c": 5.977}, "sites": [["Ca", "1a", 0, 0, 0], ["Zn", "2d", "1/3", "2/3", 0.3617], ["N", "2d", "1/3", "2/3", 0.7387]], "relaxed_in": "r²SCAN", "starting_structure": "a calculated one from the Materials Project"}, "values": {"band_gap_in_LAK_in_eV": 1.42, "excess_of_the_least_direct_gap_over_the_band_gap_in_LAK_in_eV": 0}, "notes_on_the_results": {"notes": ["Band gap in LAK, by VASP, on the structure that r²SCAN gave: 1.42 eV, direct, at Γ.", "Band gap in r²SCAN itself, by our DFT code in the ground state: 1.13 eV, direct, at Γ."]}, "run_times": {"this_calculation": ["VASP, LAK ground state and band-edge search (5 atoms, 196 k-points): 67 s on 16 vCPUs (AMD EPYC)."]}}